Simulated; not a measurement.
{"formula": "MgF2", "space_group": "P4_2/mnm", "property": "a dopant's or impurity's charge states, levels and formation energy", "of": {"defect": "Rh on Mg's site"}, "series": ["Guests on Mg's site in MgF2 (P4_2/mnm)", "Rh on Mg's site in different crystals"], "results": {"r²SCAN": {"method": {"name": "r²SCAN supercell at one k-point, searched from several starting structures in PBEsol, corrected for its size, and set against HSE06's band edges, with the energies of the states that are stable or nearly so from a larger supercell of 192 atoms", "program": "VASP 6.6.1 for the supercells and the alignment of the band edges, and our DFT code for the host's permittivities, gap in HSE06 and competing phases, with our own scripts for the search, the relaxations and the size correction", "known_error": "As it's run here, against 33 measured levels of 4d and 5d metals on a site (21 in Si or Ge), this method was 0.18 eV off on average, or 14% of the gap (35% at worst), and mostly too high, where guessing mid-gap is 26% off. Any that it didn't find in the gap (5) count as at its edge. That passed our mark. The tests of the method as it's run here weren't blind: the calculation, and our rules for which values count, were refined after results on those cases had been seen, though nothing was fitted to them. Formation energies were checked only for 8 interstitial 3d metals in Si, and were 0.43 eV (16%) from measured ones on average, and mostly too low.", "formation_energies": "They are VASP's, all lowered by 0.12 eV, which is our DFT code's difference from it on single points at a charge of 0, each with its own elements. That is because VASP's PAW files here are lighter. At a charge of +2 the shifted energy still lies about 0.21 eV above our DFT code's."}, "values": {"host_band_gap_in_HSE06_eV": 9.47, "stable_charges": [2, 1, 0, -1], "further_charges_may_be_stable": true, "transition_levels": [{"charges": "+2/+1", "above_valence_band_eV": 0.96, "below_conduction_band_eV": 8.51}, {"charges": "+1/0", "above_valence_band_eV": 4.69, "below_conduction_band_eV": 4.78}, {"charges": "0/-1", "above_valence_band_eV": 6.66, "below_conduction_band_eV": 2.8}], "formation_energy_with_fermi_level_at_valence_band_top_eV": {"+2": -4.53, "+1": -3.57, "0": 1.12, "-1": 7.78, "-2": 17.87, "-3": 27.68}, "formation_energy_with_fermi_level_in_mid_gap_eV": 1.12, "growth_for_these_energies": {"favours_the_defect": "most", "chemical_potentials_from_elements_at_0_K_eV": {"Rh": 0.0, "Mg": -6.68}, "in_equilibrium_with": ["elemental Rh", "solid RhF₃ from the Materials Project"]}, "unpaired_electrons": {"+2": 1, "+1": 0, "0": 1, "-1": 2}}, "bader_charges": {"method": "Bader's partition of r²SCAN's density in our DFT code, on VASP's structures and spins, in units of e. They are usually much smaller than formal charges.", "by_the_cell's_charge": {"+2": {"guest": 2.05, "atom_that_it_replaces": 1.8, "nearest_neighbours": [{"element": "F", "count": 6, "mean_charge": -0.66, "in_the_perfect_crystal": -0.9}]}, "+1": {"guest": 1.71, "atom_that_it_replaces": 1.8, "nearest_neighbours": [{"element": "F", "count": 6, "mean_charge": -0.74, "in_the_perfect_crystal": -0.9}]}, "0": {"guest": 1.3, "atom_that_it_replaces": 1.8, "nearest_neighbours": [{"element": "F", "count": 6, "mean_charge": -0.82, "in_the_perfect_crystal": -0.9}]}, "−1": {"guest": 0.77, "atom_that_it_replaces": 1.8, "nearest_neighbours": [{"element": "F", "count": 6, "mean_charge": -0.87, "in_the_perfect_crystal": -0.9}]}}}, "second_code": {"method": "Our DFT code repeated the stable states in r²SCAN as single points on VASP's structures and spins, with its own PAW files and its own energies of the elements. It then searched each for a lower electronic state, with the spin free and the atoms held. The structures, the band edges, any change in a larger supercell and any hydrogen-like estimate are taken from the first calculation, so those aren't checked.", "levels_above_valence_band": {"(+2/+1)": {"VASP_eV": 0.96, "dft_eV": 1.11, "difference_as_percent_of_the_gap": 1.6}, "(+1/0)": {"VASP_eV": 4.69, "dft_eV": 4.75, "difference_as_percent_of_the_gap": 0.7}, "(0/−1)": {"VASP_eV": 6.66, "dft_eV": 6.65, "difference_as_percent_of_the_gap": -0.1}}, "formation_energy_from_the_elements_in_mid_gap": {"VASP_eV": 7.92, "dft_eV": 7.79, "difference_as_percent": -1.6}, "search_by_charge": {"+2": "It found no state more than 0.05 eV lower.", "+1": "It found no state more than 0.05 eV lower.", "0": "It found no state more than 0.05 eV lower.", "−1": "It found no state more than 0.05 eV lower."}}, "g0w0": {"method": "Our DFT code ran G₀W₀ from r²SCAN, without spin–orbit coupling, on the host's own cell, with a k-mesh of 5×3×3, and on the defect's closed shells, with the supercell's 78 sites and one k-point. A closed shell's quasiparticle gives the level with the atoms held, and our own code corrects that for the cell's size, taking its charge as a point. VASP's energy of the relaxation that follows is added where an electron leaves, and subtracted where one arrives. A level that takes several electrons at once is the mean of its steps. These levels weren't converged in the cell's size or checked against measurements, and a d or f level can depend strongly on the functional from which G₀W₀ starts.", "host's_gap_eV": 12.54, "levels": {"(+2/+1)": {"r²SCAN's_level_as_percent_of_HSE06's_gap": 10, "G₀W₀'s_level_above_its_valence_band_eV": 2.4, "as_percent_of_its_gap": 19, "steps": [{"from_charge": 1, "to_charge": 2, "G₀W₀'s_level_with_the_atoms_held_eV": 1.48, "r²SCAN's_relaxation_energy_eV": 1.0, "change_in_a_larger_supercell_eV": -0.08}]}, "(+1/0)": {"r²SCAN's_level_as_percent_of_HSE06's_gap": 50, "G₀W₀'s_level_above_its_valence_band_eV": 6.06, "as_percent_of_its_gap": 48, "steps": [{"from_charge": 1, "to_charge": 0, "G₀W₀'s_level_with_the_atoms_held_eV": 8.1, "r²SCAN's_relaxation_energy_eV": 1.98, "change_in_a_larger_supercell_eV": -0.06}]}}}}, "HSE06": {"method": {"name": "HSE06 supercell at one k-point, with the atoms relaxed from where r²SCAN left them after a search in PBEsol, and corrected for its size, with r²SCAN's changes of energy in a larger supercell of 192 atoms", "program": "Our DFT code, after the semilocal runs in VASP 6.6.1, with our own scripts for the search, the relaxations and the size correction", "known_error": "As it's run here, against 33 measured levels of 4d and 5d metals on a site (21 in Si or Ge), this method was 0.12 eV off on average, or 10% of the gap (32% at worst), and mostly too high, where guessing mid-gap is 26% off. Any that it didn't find in the gap (6) count as at its edge. That passed our mark. The tests of the method as it's run here weren't blind: the calculation, and our rules for which values count, were refined after results on those cases had been seen, though nothing was fitted to them."}, "values": {"host_band_gap_eV": 9.47, "stable_charges": [2, 1, 0, -1], "further_charges_may_be_stable": true, "transition_levels": [{"charges": "+2/+1", "above_valence_band_eV": 0.8, "below_conduction_band_eV": 8.66}, {"charges": "+1/0", "above_valence_band_eV": 4.65, "below_conduction_band_eV": 4.82}, {"charges": "0/-1", "above_valence_band_eV": 6.68, "below_conduction_band_eV": 2.78}], "capture_of_a_carrier": {"charge_before": 1, "captures": "electron", "zero_phonon_line_eV": 4.82, "relaxation_energy_eV": 2.31, "mean_phonon_energy_meV": 70, "huang_rhys_factor": 33.0, "classical_barrier_to_nonradiative_capture_eV": 0.68, "emission_peak_if_radiative_eV": 2.51, "emission_width_at_300_K_eV": 1.01}}}, "DD-RSH-CAM": {"method": {"name": "DD-RSH-CAM supercell at one k-point, with the atoms relaxed from where r²SCAN left them after a search in PBEsol, and corrected for its size, with r²SCAN's changes of energy in a larger supercell of 192 atoms", "program": "Our DFT code, after the semilocal runs in VASP 6.6.1, with our own scripts for the search, the relaxations and the size correction", "known_error": "As it's run here, against 31 measured levels of 4d and 5d metals on a site (21 in Si or Ge), this method was 0.17 eV off on average, or 13% of the gap (32% at worst), and mostly too high, where guessing mid-gap is 25% off. Any that it didn't find in the gap (6) count as at its edge. That passed our mark. It gave no value for 2 more. The tests of the method as it's run here weren't blind: the calculation, and our rules for which values count, were refined after results on those cases had been seen, though nothing was fitted to them."}, "values": {"host_band_gap_eV": 14.21, "stable_charges": [2, 1, 0, -1], "further_charges_may_be_stable": true, "transition_levels": [{"charges": "+2/+1", "above_valence_band_eV": 3.47, "below_conduction_band_eV": 10.74}, {"charges": "+1/0", "above_valence_band_eV": 7.47, "below_conduction_band_eV": 6.75}, {"charges": "0/-1", "above_valence_band_eV": 9.59, "below_conduction_band_eV": 4.63}], "capture_of_a_carrier": {"charge_before": 0, "captures": "hole", "zero_phonon_line_eV": 7.47, "relaxation_energy_eV": 2.62, "mean_phonon_energy_meV": 55, "huang_rhys_factor": 47.2, "classical_barrier_to_nonradiative_capture_eV": 2.24, "emission_peak_if_radiative_eV": 4.85, "emission_width_at_300_K_eV": 1.01}}}}, "formation_energy_from_the_elements_in_mid_gap": {"about": "The guest comes from its element at 0 K, and any atom that it replaces returns to its own, so no compound limits their chemical potentials. The Fermi level is in the middle of HSE06's gap, and each method has its own lowest charge there. The elements have r²SCAN's structures and magnetic orders in each method, but for weak moments and moves worth under 0.05 eV, and any change that r²SCAN found in a larger supercell is added in each. Unless it's noted otherwise, the r²SCAN and rev-vdW-DF2 values are VASP's, shifted by our DFT code's difference from it on single points in r²SCAN. The HSE06 value comes from the same code and supercells as its levels, with no dispersion forces. The rev-vdW-DF2 value comes from single points in VASP on r²SCAN's structures and spins, at each charge within 0.5 eV of the lowest in r²SCAN. HSE06's and rev-vdW-DF2's formation energies haven't been checked against measurements. The charge in mid-gap is 0 in r²SCAN, 0 in HSE06, +1 in rev-vdW-DF2. HSE06's value rests on elemental Rh, and a hybrid is poorly suited to a metal with partly filled d bands.", "r²SCAN": {"program": "VASP, shifted towards our DFT code", "charge": 0, "energy_eV": 7.79}, "HSE06": {"program": "our DFT code", "charge": 0, "energy_eV": 7.04, "by_charge_with_fermi_level_at_valence_band_top_eV": {"+2": 1.59, "+1": 2.39, "0": 7.04, "−1": 13.72}}, "rev-vdW-DF2": {"program": "VASP, shifted towards our DFT code", "charge": 1, "energy_eV": 8.11}, "agreement": {"on_the_sign": "they agree", "spread_eV": 1.07, "spread_as_percent_of_the_mean_size": 14}}, "explaining_quantities": {"about": "These are for the first supercell, and the charges that came out stable, except those whose energy is only an estimate. Each functional relaxes from the last one's structure, and stops once it's predicted to gain under 8 meV more (16 in r²SCAN, after its first step), so distances may be a few hundredths of an Å off its own minimum, or still the last one's. One k-point can split bonds that should be equal, by as much as 6% for a soft centre in a narrow gap, and so a splitting of that size doesn't show a real distortion. A guest's move off its site may be false too. Orbitals are Kohn–Sham ones at the supercell's one k-point, which misses the band edges, and count from that functional's own valence-band top with no correction for the cell's charge, so they aren't transition levels. The nearest atoms needn't all be bonded.", "host_band_edges_on_r²SCAN's_structure_with_the_mean_potentials_aligned": {"r²SCAN": {"valence_band_top_eV": 0.0, "conduction_band_bottom_eV": 8.05}, "HSE06": {"valence_band_top_eV": -1.13, "conduction_band_bottom_eV": 8.34}}, "host_static_permittivity_in_r²SCAN_principal_values": [4.6, 5.4, 5.4], "r²SCAN": {"moments_and_shares": "within VASP's atomic spheres", "nearest_atoms_of_the_replaced_atom_Å": {"F": [1.98, 1.98, 1.99, 1.99, 1.99, 1.99]}, "by_charge": {"+2": {"nearest_atoms_Å": {"F": [1.9, 1.92, 1.94, 1.94, 1.95, 1.96]}, "guest_off_its_site_Å": 0.02, "largest_move_of_a_host_atom_Å": 0.13, "the_cell's_moment_μB": 1, "moment_on_the_guest_μB": 0.76, "highest_filled_orbital": {"eV": -0.1, "percent_on_the_guest": 64}, "lowest_empty_orbital": {"eV": 0.46, "percent_on_the_guest": 72}}, "+1": {"nearest_atoms_Å": {"F": [1.98, 1.99, 2.0, 2.01, 2.01, 2.01]}, "guest_off_its_site_Å": 0.01, "largest_move_of_a_host_atom_Å": 0.08, "the_cell's_moment_μB": 0, "highest_filled_orbital": {"eV": 1.38, "percent_on_the_guest": 79}, "lowest_empty_orbital": {"eV": 3.98, "percent_on_the_guest": 73}}, "0": {"nearest_atoms_Å": {"F": [2.05, 2.06, 2.09, 2.1, 2.28, 2.28]}, "guest_off_its_site_Å": 0.01, "largest_move_of_a_host_atom_Å": 0.29, "the_cell's_moment_μB": 1, "moment_on_the_guest_μB": 0.89, "highest_filled_orbital": {"eV": 3.72, "percent_on_the_guest": 78}, "lowest_empty_orbital": {"eV": 4.9, "percent_on_the_guest": 78}}, "-1": {"nearest_atoms_Å": {"F": [2.23, 2.23, 2.33, 2.33, 2.33, 2.33]}, "guest_off_its_site_Å": 0.0, "largest_move_of_a_host_atom_Å": 0.35, "the_cell's_moment_μB": 2, "moment_on_the_guest_μB": 1.83, "highest_filled_orbital": {"eV": 5.79, "percent_on_the_guest": 96}, "lowest_empty_orbital": {"eV": 8.27, "percent_on_the_guest": 92}}}}, "HSE06": {"moments_and_shares": "Hirshfeld's and Voronoi's, in our DFT code", "nearest_atoms_of_the_replaced_atom_Å": {"F": [1.98, 1.98, 1.99, 1.99, 1.99, 1.99]}, "by_charge": {"+2": {"nearest_atoms_Å": {"F": [1.88, 1.89, 1.92, 1.92, 1.92, 1.92]}, "guest_off_its_site_Å": 0.01, "largest_move_of_a_host_atom_Å": 0.13, "the_cell's_moment_μB": 1, "moment_on_the_guest_μB": 0.77, "highest_filled_orbital": {"eV": -0.14, "percent_on_the_guest": 52}, "lowest_empty_orbital": {"eV": 2.31, "percent_on_the_guest": 69}}, "+1": {"nearest_atoms_Å": {"F": [1.97, 1.97, 1.97, 1.97, 1.97, 1.97]}, "guest_off_its_site_Å": 0.01, "largest_move_of_a_host_atom_Å": 0.07, "the_cell's_moment_μB": 0, "highest_filled_orbital": {"eV": 1.45, "percent_on_the_guest": 70}, "lowest_empty_orbital": {"eV": 6.31, "percent_on_the_guest": 67}}, "0": {"nearest_atoms_Å": {"F": [2.02, 2.03, 2.06, 2.07, 2.25, 2.26]}, "guest_off_its_site_Å": 0.01, "largest_move_of_a_host_atom_Å": 0.27, "the_cell's_moment_μB": 1, "moment_on_the_guest_μB": 0.84, "highest_filled_orbital": {"eV": 3.92, "percent_on_the_guest": 70}, "lowest_empty_orbital": {"eV": 7.32, "percent_on_the_guest": 72}}, "-1": {"nearest_atoms_Å": {"F": [2.21, 2.21, 2.31, 2.31, 2.31, 2.31]}, "guest_off_its_site_Å": 0.0, "largest_move_of_a_host_atom_Å": 0.32, "the_cell's_moment_μB": 2, "moment_on_the_guest_μB": 1.77, "highest_filled_orbital": {"eV": 6.0, "percent_on_the_guest": 88}, "lowest_empty_orbital": {"eV": 10.12, "percent_on_the_guest": 4}}}}, "DD-RSH-CAM": {"moments_and_shares": "Hirshfeld's and Voronoi's, in our DFT code", "nearest_atoms_of_the_replaced_atom_Å": {"F": [1.99, 1.99, 1.99, 1.99, 1.99, 1.99]}, "by_charge": {"+2": {"nearest_atoms_Å": {"F": [1.85, 1.86, 1.88, 1.88, 1.88, 1.89]}, "guest_off_its_site_Å": 0.01, "largest_move_of_a_host_atom_Å": 0.15, "the_cell's_moment_μB": 1, "moment_on_the_guest_μB": 0.86, "highest_filled_orbital": {"eV": -0.18, "percent_on_the_guest": 46}, "lowest_empty_orbital": {"eV": 7.8, "percent_on_the_guest": 76}}, "+1": {"nearest_atoms_Å": {"F": [1.94, 1.95, 1.95, 1.95, 1.95, 1.96]}, "guest_off_its_site_Å": 0.01, "largest_move_of_a_host_atom_Å": 0.07, "the_cell's_moment_μB": 0, "highest_filled_orbital": {"eV": 1.34, "percent_on_the_guest": 68}, "lowest_empty_orbital": {"eV": 11.99, "percent_on_the_guest": 69}}, "0": {"nearest_atoms_Å": {"F": [2.03, 2.04, 2.04, 2.06, 2.25, 2.26]}, "guest_off_its_site_Å": 0.01, "largest_move_of_a_host_atom_Å": 0.27, "the_cell's_moment_μB": 1, "moment_on_the_guest_μB": 0.87, "highest_filled_orbital": {"eV": 3.99, "percent_on_the_guest": 68}, "lowest_empty_orbital": {"eV": 13.01, "percent_on_the_guest": 75}}, "-1": {"nearest_atoms_Å": {"F": [2.22, 2.22, 2.31, 2.31, 2.31, 2.31]}, "guest_off_its_site_Å": 0.0, "largest_move_of_a_host_atom_Å": 0.33, "the_cell's_moment_μB": 2, "moment_on_the_guest_μB": 1.81, "highest_filled_orbital": {"eV": 6.73, "percent_on_the_guest": 89}, "lowest_empty_orbital": {"eV": 14.86, "percent_on_the_guest": 5}}}}}, "structure": {"host": {"relaxed_in": "r²SCAN", "relaxed_by": "our DFT code", "cell": {"a": 4.619, "c": 3.045}, "sites": [["Mg", "2a", 0, 0, 0], ["F", "4f", 0.303, 0.303, 0]], "starting_structure": "a measured one from the Crystallography Open Database"}, "defect_in_r²SCAN": {"supercell_vectors_Å": [[9.239, 0.0, -3.045], [0.0, 4.619, -9.134], [4.619, 9.239, 0.0]], "the_16_nearest_atoms_from_the_guest_by_charge_Å": {"+2": [["F", 1.35, 1.33, 0.01], ["F", -1.36, -1.36, 0.02], ["F", -0.9, 0.87, -1.47], ["F", 0.89, -0.9, -1.47], ["F", -0.89, 0.87, 1.5], ["F", 0.88, -0.9, 1.49], ["Mg", 0.0, -0.01, -3.16], ["Mg", -0.01, -0.02, 3.19], ["F", -1.39, 3.16, 0.02], ["F", 1.38, -3.19, 0.0], ["F", -3.21, 1.37, 0.03], ["F", 3.2, -1.41, 0.0], ["F", 1.4, 1.37, -3.01], ["F", -1.39, -1.4, -2.99], ["F", 1.38, 1.37, 3.02], ["F", -1.41, -1.4, 3.03]], "+1": [["F", -1.4, -1.4, 0.01], ["F", 1.42, 1.4, 0.0], ["F", -0.9, 0.91, -1.54], ["F", -0.9, 0.91, 1.55], ["F", 0.92, -0.91, -1.54], ["F", 0.92, -0.91, 1.54], ["Mg", 0.01, 0.0, -3.12], ["Mg", 0.01, 0.0, 3.13], ["F", -1.38, 3.19, 0.01], ["F", -3.2, 1.39, 0.01], ["F", 1.4, -3.19, 0.0], ["F", 3.22, -1.39, 0.0], ["F", -1.38, -1.39, -3.02], ["F", 1.41, 1.39, -3.03], ["F", 1.41, 1.39, 3.03], ["F", -1.39, -1.39, 3.04]], "0": [["F", -1.46, -1.44, 0.01], ["F", 1.46, 1.45, 0.01], ["F", 0.93, -0.92, -1.63], ["F", -0.92, 0.94, 1.64], ["F", -0.99, 1.01, -1.78], ["F", 1.0, -1.0, 1.79], ["Mg", -0.01, 0.02, -3.11], ["Mg", 0.02, -0.01, 3.12], ["F", 1.4, -3.2, 0.01], ["F", 3.21, -1.39, 0.01], ["F", -3.21, 1.4, 0.0], ["F", -1.4, 3.21, 0.01], ["Mg", 2.33, -2.32, -1.52], ["Mg", -2.33, -2.32, -1.54], ["F", -1.4, -1.41, -3.05], ["Mg", -2.33, 2.33, 1.53]], "-1": [["F", 1.59, 1.56, -0.01], ["F", -1.59, -1.56, 0.0], ["F", 1.02, -1.01, 1.83], ["F", -1.02, 1.0, -1.84], ["F", 1.03, -1.01, -1.83], ["F", -1.03, 1.01, 1.83], ["Mg", 0.01, 0.0, -3.08], ["Mg", -0.01, 0.0, 3.08], ["F", -1.43, 3.21, 0.0], ["F", 1.42, -3.21, 0.0], ["F", -3.23, 1.41, 0.0], ["F", 3.23, -1.41, 0.0], ["Mg", -2.34, 2.32, -1.54], ["Mg", 2.34, -2.33, 1.54], ["Mg", -2.35, 2.33, 1.54], ["Mg", 2.35, -2.33, -1.54]]}}}, "notes": {"on all the methods": ["Charges from +2 to −3 were calculated, in a supercell of 78 atoms whose images lie 9.7 Å apart. There, at one mean-value k-point, away from Γ, VASP relaxed 69 defect structures with PBEsol, and then, with r²SCAN, the best at each charge that the defect held. A relaxation stops, often at its first step in the second functional, once it is predicted to gain under 4 meV more in the first or 8 meV in the second (16 after its first step), and that gain is counted. One that runs out of steps may have up to 50 meV left. The size correction (after Kumagai and Oba) uses a static permittivity of 4.6 to 5.4 by axis. Of the structures in PBEsol, 24 began from random distortions, at charges of +2, +1, 0 and −1, and one of these came to no usable end. Where PBEsol left other forms near the best there, the lowest few were relaxed in r²SCAN too. Last, twelve in PBEsol began from the best structure of a nearby charge. That stage found no clearly lower state that is counted.", "Only the nearest neighbours are listed, so longer bonds may be left out.", "Every value leaves out spin–orbit coupling, which in r²SCAN hardly changes the host's gap.", "The host was relaxed with its symmetry kept. On a coarser k-mesh that both codes took, VASP's gap with the supercell's PAW files differs from our DFT code's in HSE06 by −0.035 eV (−0.4%), and in DD-RSH-CAM by −0.087 eV (−0.6%). The conduction-band bottom is set by our DFT code's gap, so depths below it from VASP's cells would change by as much against VASP's own.", "DD-RSH-CAM's share of exact exchange comes from the electronic permittivity in r²SCAN, and wasn't made self-consistent. Fitted to the screening in the random-phase approximation on r²SCAN's bands, its inverse range is 1.53 Å⁻¹.", "The search can still miss a lower structure. In 91 settled defects of a random sample, twelve further random starting structures at each charge that they held lowered the least energy at some Fermi level by over 0.1 eV in 11, in r²SCAN's first supercell. The median of those falls was 0.4 eV (17% of the gap), and the largest 1.9 eV. Counting unstable charges too, 27 of 424 states fell by over 0.1 eV. This record's values include no such further random structures.", "To scale any error here, 0.1 eV is 1.1% of this crystal's gap in HSE06. The tests and other runs of ours that the methods' notes cite mostly used earlier builds of the programs."], "on r²SCAN": ["Aligned by the mean electrostatic potential, HSE06's valence-band top lies 1.13 eV below r²SCAN's, and its conduction-band bottom 0.29 eV above r²SCAN's, whose gap is 8.05 eV with the supercell's settings. Unless it is said below, a deep level stays put while those edges move, so its depth changes by that edge's shift.", "With r²SCAN, VASP also relaxed the states that are stable or nearly so in a larger supercell, of 192 atoms whose images lie 13.1 Å apart, and corrected them likewise. That changed their energies by +0.13 eV at +2, +0.04 eV at +1, −0.02 eV at 0 and −0.02 eV at −1. The results include those changes, while the structures and the relaxation that follows a capture are the first cell's. Any other charge takes the change of the nearest one that was repeated. Counting from the valence-band top, the first cell alone gave (+2/+1) at 1.04 eV; (+1/0) at 4.75 eV; (0/−1) at 6.67 eV.", "At a charge of 0, with one unpaired electron and 88% of the atoms' spin on one Rh, it has 6 F at 2.05 to 2.28 Å, where Mg had 6 F at 1.99 Å. At a charge of +2, with one unpaired electron and 75% of the atoms' spin on one Rh, it has 6 F at 1.90 to 1.96 Å, where Mg had 6 F at 1.99 Å. At a charge of −1, with two unpaired electrons and 92% of the atoms' spin on one Rh, it has 6 F at 2.23 to 2.33 Å, where Mg had 6 F at 1.99 Å.", "Of that relaxation, 0.65 eV is the correction for the cell's size, mostly for the ions' polarisation beyond it. The motion and its forces are only those within the cell. By the forces that set off that motion, the phonons' mean energy is 68 meV, and so the Huang–Rhys factor is 29. That makes the band 0.86 eV wide at half its height in the cold, and 0.93 eV at 300 K. The two states' parabolas cross 0.99 eV up, which is the classical barrier to capture without light. Any error in HSE06's gap passes into these energies. Stiff modes rule the phonons' mean energy, so the Huang–Rhys factor is a lower bound. This isn't the light of a transition within Rh's own d or f shells, which wasn't calculated. In our tests of an earlier version of this method in GaN, emission peaks were 0.15 to 0.9 eV too low, or 4 to 26% of its gap.", "Where Rh has a partly filled d or f shell, its levels are less sure, since r²SCAN misplaces such a shell. The search stops at a charge of +2, though the defect may have more electrons to lose. So a level may be missing, and the formation energy too high where the Fermi level is low. Runs beyond it were made, but some didn't settle or moved atoms too far out for this cell.", "F₂ is taken as no richer than at 1000 K and 1 bar, and all else is at 0 K. With the Fermi level less than 3.57 eV above the valence-band top, or less than 1.69 eV below the conduction-band bottom, its energy is below zero, so it would form until it had pushed the Fermi level back.", "The size correction reaches 2.7 eV in the first supercell, so the energy at a charge of +2 and −3 is less sure. The level (+2/+1) lies inside r²SCAN's own valence band, and would leave the gap if it moved with that edge to HSE06's. By this method, the last hole at a charge of +2 is bound hardly more deeply, if at all, than one that traps itself in the perfect crystal, which gains 1.42 eV with its self-interaction avoided. So it may belong or pass to the host, and that charge may not be stable. HSE06 often makes so wide a gap too narrow, by a few tenths of an eV or, in the widest, by over 2 eV, so levels may lie further from one edge or both than is given, and one just inside the true gap may be missed. The edges' error also passes into the formation energies of charged states, and of those with a shallow or localised carrier.", "The chemical potentials rest on energies at 0 K in r²SCAN, by our DFT code, of the elements, the host and any competing phases, each relaxed within its symmetry and searched for lower magnetic states in small cells. Those phases were picked from lists of known and predicted crystals by earlier calculations and learned potentials' estimates, so one may have been missed. Unmeasured cells that seem to be only the host with a little of the guest weren't counted."], "on HSE06": ["Our DFT code then relaxed the perfect cell and six of the defect's structures in HSE06, on the same lattice. The perfect cell's atoms hardly moved. The valence-band top and the gap of 9.47 eV are HSE06's by our DFT code for the crystal's own cell, whose atoms were relaxed likewise, but on a k-mesh and with its symmetry kept. That hardly changed the gap.", "At each structure's end our DFT code searched for a lower electronic state, with the net spin free. The atoms were held in that search, so it can miss a state that is lower only once they have moved. For the states that count it found none more than 0.03 eV lower.", "With r²SCAN, VASP also relaxed the states that are stable or nearly so in a larger supercell, of 192 atoms whose images lie 13.1 Å apart, and corrected them likewise. That changed their energies by +0.13 eV at +2, +0.04 eV at +1, −0.02 eV at 0 and −0.02 eV at −1. HSE06 wasn't run in that cell, and its energies at those charges are given the same changes. Any other charge takes the change of the nearest one that was repeated.", "As the Fermi level rises through the gap, the defect's charge goes from +2 to +1, then 0, then −1. (+2/+1) lies 0.80 eV above the valence-band top and 8.66 eV below the conduction-band bottom. (+1/0) lies 4.65 eV above the valence-band top and 4.82 eV below the conduction-band bottom. (0/−1) lies 6.68 eV above the valence-band top and 2.78 eV below the conduction-band bottom.", "Counting from the valence-band top, the study from r²SCAN's energies, in the same gap, has (+2/+1) at 0.96 eV; (+1/0) at 4.69 eV; (0/−1) at 6.66 eV.", "At a charge of +1, it has 6 F at 1.97 Å, where Mg had 6 F at 1.99 Å. At a charge of +2, with one unpaired electron and 76% of the atoms' spin on one Rh, it has 6 F at 1.88 to 1.92 Å, where Mg had 6 F at 1.99 Å. At a charge of 0, with one unpaired electron and 85% of the atoms' spin on one Rh, it has 6 F at 2.02 to 2.26 Å, where Mg had 6 F at 1.99 Å. At a charge of −1, with two unpaired electrons and 89% of the atoms' spin on one Rh, it has 6 F at 2.21 to 2.31 Å, where Mg had 6 F at 1.99 Å.", "The defect's own relaxation in HSE06 gained 0.08 eV at +2, 0.06 eV at +1, 0.04 eV at 0, 0.02 eV at −1, 0.02 eV at −2 and 0.02 eV at −3.", "At a charge of +1 the defect can capture an electron from the conduction-band bottom, which frees 4.82 eV. The atoms then move, by 2.3 amu^½ Å in mass-weighted distance, and give 2.31 eV to phonons, so the emission peaks at 2.51 eV. Of that relaxation, 0.66 eV is the correction for the cell's size, mostly for the ions' polarisation beyond it. The motion and its forces are only those within the cell. By the forces that set off that motion, the phonons' mean energy is 70 meV, and so the Huang–Rhys factor is 33. That makes the band 0.95 eV wide at half its height in the cold, and 1.01 eV at 300 K. The two states' parabolas cross 0.68 eV up, which is the classical barrier to capture without light. Any error in HSE06's gap passes into these energies. Stiff modes rule the phonons' mean energy, so the Huang–Rhys factor is a lower bound. This isn't the light of a transition within Rh's own d or f shells, which wasn't calculated. This hybrid's light, as it's calculated here, wasn't checked against measurement.", "Where Rh has a partly filled d or f shell, its levels are less sure, since its starting structures and spins come from semilocal functionals, and a hybrid too can misplace such a shell. The search stops at a charge of +2, though the defect may have more electrons to lose. So a level may be missing where the Fermi level is low. Runs beyond it were made, but some didn't settle or moved atoms too far out for this cell.", "In the study in r²SCAN, the last hole at a charge of +2 is bound hardly more deeply, if at all, than one that traps itself in the perfect crystal, which gains 1.42 eV with its self-interaction avoided. So it may belong or pass to the host, and that charge may not be stable. HSE06 often makes so wide a gap too narrow, by a few tenths of an eV or, in the widest, by over 2 eV, so levels may lie further from one edge or both than is given, and one just inside the true gap may be missed."], "on DD-RSH-CAM": ["Our DFT code then relaxed the perfect cell and six of the defect's structures in DD-RSH-CAM, on the same lattice. The perfect cell's atoms moved by up to 0.01 Å, which gained 0.03 eV, and the defect's structures were given the same moves beforehand. The valence-band top and the gap of 14.21 eV are DD-RSH-CAM's by our DFT code for the crystal's own cell, whose atoms were relaxed likewise, but on a k-mesh and with its symmetry kept. That widened the gap by 0.01 eV. DD-RSH-CAM's share of exact exchange falls from 100% at short range to 51% at long range, which is the inverse of the crystal's electronic permittivity, and is half way between at 0.3 Å.", "At each structure's end our DFT code searched for a lower electronic state, with the net spin free. The atoms were held in that search, so it can miss a state that is lower only once they have moved. For the states that count it found none more than 0.03 eV lower.", "With r²SCAN, VASP also relaxed the states that are stable or nearly so in a larger supercell, of 192 atoms whose images lie 13.1 Å apart, and corrected them likewise. That changed their energies by +0.13 eV at +2, +0.04 eV at +1, −0.02 eV at 0 and −0.02 eV at −1. DD-RSH-CAM wasn't run in that cell, and its energies at those charges are given the same changes. Any other charge takes the change of the nearest one that was repeated.", "As the Fermi level rises through the gap, the defect's charge goes from +2 to +1, then 0, then −1. (+2/+1) lies 3.47 eV above the valence-band top and 10.74 eV below the conduction-band bottom. (+1/0) lies 7.47 eV above the valence-band top and 6.75 eV below the conduction-band bottom. (0/−1) lies 9.59 eV above the valence-band top and 4.63 eV below the conduction-band bottom.", "Counting from the valence-band top, the study from r²SCAN's energies, in HSE06's gap of 9.5 eV, has (+2/+1) at 0.96 eV; (+1/0) at 4.69 eV; (0/−1) at 6.66 eV.", "At a charge of +1, it has 6 F at 1.95 Å, where Mg had 6 F at 1.99 Å. At a charge of +2, with one unpaired electron and 86% of the atoms' spin on one Rh, it has 6 F at 1.85 to 1.89 Å, where Mg had 6 F at 1.99 Å. At a charge of 0, with one unpaired electron and 88% of the atoms' spin on one Rh, it has 6 F at 2.03 to 2.26 Å, where Mg had 6 F at 1.99 Å. At a charge of −1, with two unpaired electrons and 91% of the atoms' spin on one Rh, it has 6 F at 2.22 to 2.31 Å, where Mg had 6 F at 1.99 Å.", "At a charge of −3 it can rearrange, but the best such structure that was found misses being stable by 0.05 eV where it comes nearest: it has 2 F at 2.04 Å, where Mg had 6 F at 1.99 Å (of which 4 F are now 2.79 to 3.33 Å away), and lies 1.4 Å off the site, and 2 F atoms have moved 0.9 to 1.0 Å off their sites.", "The defect's own relaxation in DD-RSH-CAM gained 0.31 eV at +2, 0.16 eV at +1, 0.04 eV at 0, 0.01 eV at −1, 0.15 eV at −2 and 0.17 eV at −3.", "At a charge of 0 the defect can capture a hole from the valence-band top, which frees 7.47 eV. The atoms then move, by 2.4 amu^½ Å in mass-weighted distance, and give 2.62 eV to phonons, so the emission peaks at 4.85 eV. Of that relaxation, 0.69 eV is the correction for the cell's size, mostly for the ions' polarisation beyond it. The motion and its forces are only those within the cell. By the forces that set off that motion, the phonons' mean energy is 55 meV, and so the Huang–Rhys factor is 47. That makes the band 0.90 eV wide at half its height in the cold, and 1.01 eV at 300 K. The two states' parabolas cross 2.2 eV up, which is the classical barrier to capture without light. Any error in DD-RSH-CAM's gap passes into these energies. Stiff modes rule the phonons' mean energy, so the Huang–Rhys factor is a lower bound. This isn't the light of a transition within Rh's own d or f shells, which wasn't calculated. This hybrid's light, as it's calculated here, wasn't checked against measurement.", "Where Rh has a partly filled d or f shell, its levels are less sure, since its starting structures and spins come from semilocal functionals, and a hybrid too can misplace such a shell. The search stops at a charge of +2, though the defect may have more electrons to lose. So a level may be missing where the Fermi level is low. Runs beyond it were made, but some didn't settle or moved atoms too far out for this cell.", "In the study in r²SCAN, the last hole at a charge of +2 is bound hardly more deeply, if at all, than one that traps itself in the perfect crystal, which gains 1.42 eV with its self-interaction avoided. So it may belong or pass to the host, and that charge may not be stable. In our tests on seven alkali halides, DD-RSH-CAM's gap was within 0.45 eV of the measured one in five, and 0.8 and 1.3 eV too wide in the two fluorides. So this gap may be too wide, and levels may lie nearer one edge or both than is given."]}, "run_times": ["HSE06 single point, with a search for lower states, in our DFT code, 2 runs (78 atoms): 225 to 729 s each on 8 vCPUs (AMD EPYC, Intel Xeon).", "HSE06 relaxation, with a search for lower states, in our DFT code, 7 runs (78 atoms): 119 to 1,691 s each on 8 vCPUs (AMD EPYC, Intel Xeon).", "HSE06 band edges of the host in our DFT code (6 atoms): 5 s on 16 vCPUs (AMD EPYC).", "HSE06 relaxation of the host's own cell in our DFT code (6 atoms): 10 s on 8 vCPUs (AMD EPYC).", "HSE06 band edges of the host in our DFT code (6 atoms): 11 s on 8 vCPUs (AMD EPYC).", "DD-RSH-CAM single point, with a search for lower states, in our DFT code, 2 runs (78 atoms): 447 to 546 s each on 8 vCPUs (AMD EPYC, Intel Xeon).", "DD-RSH-CAM relaxation, with a search for lower states, in our DFT code, 7 runs (78 atoms): 270 to 4,582 s each on 8 vCPUs (AMD EPYC, Intel Xeon).", "DD-RSH-CAM band edges of the host in our DFT code (6 atoms): 10 s on 16 vCPUs (AMD EPYC).", "DD-RSH-CAM relaxation of the host's own cell in our DFT code (6 atoms): 80 s on 8 vCPUs (Intel Xeon).", "DD-RSH-CAM band edges of the host in our DFT code (6 atoms): 14 s on 8 vCPUs (AMD EPYC).", "HSE06 single point of a reference in our DFT code, 2 runs (1 to 2 atoms): 18 to 24 s each on 8 vCPUs (AMD EPYC).", "r²SCAN single point, with a search for lower states, in our DFT code, 5 runs (78 atoms): 30 to 177 s each on 8 vCPUs (AMD EPYC, Intel Xeon).", "r²SCAN single point of a reference in our DFT code, 2 runs (1 to 2 atoms): 4 to 7 s each on 8 vCPUs (AMD EPYC, Intel Xeon).", "G₀W₀ of the host in our DFT code (6 atoms): 6 s on 16 vCPUs (AMD EPYC).", "G₀W₀ of a doped supercell in our DFT code (78 atoms): 40 s on 16 vCPUs (AMD EPYC)."]}